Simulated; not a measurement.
{"material": "P6₃/mmc Ti₂AlN(10-10) on Pnnm PtGe₂(101)", "family": "joints between two conductors", "design": {"substrate": "PtGe2", "film": "Ti2AlN", "fit": 1}, "method": "One abrupt interface between two stoichiometric slabs in vacuum, at 0 K, with the film strained to the substrate. Indices are on the axes of each space group's standard setting. Each crystal was relaxed beforehand in r²SCAN+rVV10 in VASP. The learned potential PET-MAD ranked its faces and endings, and with D3 chose the arrangement, and but for magnetic metals and some other magnets set the film's thinning and inner displacements and each slab's far face, which DFT holds as they are. r²SCAN+rVV10 in our DFT code (PAW, 480 eV, dipole correction) relaxed up to 6 Å on each side of the interface, and the same atoms of each slab alone, for up to three pairs of endings. The values are those of the pair with the highest work of separation less the cost of its two cuts, which is the potential's less what the bare slabs gain in DFT.", "check_against_measurements": {"summary": "The works were compared with published values for 30 pairs. The 6 pairs of solid elements, whose values rest on estimated surface energies, were 0.27 J/m² off (root mean square), but the 24 of a metal on a carbide, nitride or boride, mostly measured as liquid drops and then raised by 28% (the median by which the solid metals' calculated surface energies exceed their liquids' measured surface tensions), were 1.3 J/m² too high on average, and their differences hardly beat predicting none (1.15 against 1.26 J/m²). The work functions of 41 faces, nearly all of elements, were 0.31 eV off, and 0.11 eV too low on average. Works between other compounds, and the distance, are unchecked. About a fifth of the library was added after this comparison: most of its magnets, ordered alloys and semimetals, every crystal of over 24 atoms, and those with Pr, Nd or a noble gas.", "properties": {"work of separation": {"bar": "missed, with an error in a change of 1.18 J/m², against a bar of 0.45 and 1.44 for predicting no change", "least_change_taken_as_resolved": "1.45 J/m²"}, "contact potential": {"bar": "missed, with an error in a change of 0.41 eV, against a bar of 0.30 and 0.82 for predicting no change", "least_change_taken_as_resolved": "0.45 eV"}}}, "warnings": ["Nothing tests how far the two crystals would react in time, or whether this interface could be grown. Other faces, endings or oxygen contents can give very different values."], "substrate": {"formula": "PtGe2", "space_group": "Pnnm", "lattice_lengths_A": [5.759, 6.216, 2.939], "face": "(101)", "cells_in_the_ending": 1, "outer_planes_before_relaxing": "Ge₂, Pt₂ at 0.4 Å, Ge₂ at 0.9 Å, Ge₂ at 2.6 Å", "on_the_relaxed_bare_face": "each element's outermost atom lies at a depth of 0.0 Å for Ge and 0.4 Å for Pt", "bare_work_function_eV": 4.74}, "film": {"formula": "Ti2AlN", "space_group": "P6_3/mmc", "lattice_lengths_A": [2.975, 2.975, 13.605], "face": "(10-10)", "cells_in_the_ending": 1, "outer_planes_before_relaxing": "Al, Ti₂ at 0.9 Å, N₂ at 1.7 Å, Ti₂Al at 2.6 Å", "on_the_relaxed_bare_face": "each element's outermost atom lies at a depth of 0.0 Å for Al, 0.8 Å for Ti and 1.4 Å for N", "note": "The lattice lengths are the unstrained crystal's, and the bare levels the strained film's.", "bare_work_function_eV": 4.03}, "fit": "2 cells of Ti₂AlN(10-10) on 2 of PtGe₂(101), with [1-210] along [010], in 80.4 Å² and 140 atoms; the film is strained by +4.5% and −5.0% in the plane and +1.0% along its normal", "values": {"work_of_separation_J_per_m2": 2.12, "shortest_distance_across_A": 2.53, "contact_potential_eV": -0.71}, "standard_errors": {}, "definitions": {"work_of_separation_J_per_m2": "The energy to part the interface into two relaxed slabs, with the film still strained.", "shortest_distance_across_A": "The shortest distance between an atom of the substrate and one of the film.", "contact_potential_eV": "The film's work function less the substrate's, on the bare faces that join."}, "search": ["the learned potential PET-MAD, with D3's dispersion, relaxed 32 placings, and has a work of separation of 2.28 J/m² for this one", "PtGe₂ ends, before relaxing and in one cell of its face, in Ge₂, Pt₂ at 0.4 Å, Ge₂ at 0.9 Å, Ge₂ at 2.6 Å", "Ti₂AlN ends, before relaxing and in one cell of its face, in Al, Ti₂ at 0.9 Å, N₂ at 1.7 Å, Ti₂Al at 2.6 Å"], "other_endings": [], "bonding": "shortest distance across 2.53 Å (Al–Pt, the film's atom first); contacts within 1.17 times their covalent radii and 0.7 Å of both atoms' shortest: Al–Pt 2.5 per nm² at 2.53–2.59 Å, Ti–Ge 12.4 per nm² at 2.55–3.24 Å, Al–Ge 2.5 per nm² at 2.60–2.77 Å, Ti–Pt 6.2 per nm² at 2.65–3.10 Å", "structure": {"cell_A": [[6.216, 0.0, 0.0], [0.0, 12.93, 0.0], [0.0, 0.0, 40.32]], "symbols": "Ge Ge Pt Pt Ge Ge Ge Ge Pt Pt Ge Ge Ge Ge Pt Pt Ge Ge Ge Ge Pt Pt Ge Ge Ge Ge Pt Pt Ge Ge Ge Ge Pt Pt Ge Ge Ge Ge Pt Pt Ge Ge Ge Ge Pt Pt Ge Ge Ge Ge Pt Pt Ge Ge Ge Ge Pt Pt Ge Ge Al Ti Ti N N Ti Ti Al Ti Ti Al N N Ti Ti Al Ti Ti Al N N Ti Ti Al Ti Ti Al N N Ti Ti Al Ti Ti Al N N Ti Ti Al Al Ti Ti N N Ti Ti Al Ti Ti Al N N Ti Ti Al Ti Ti Al N N Ti Ti Al Ti Ti Al N N Ti Ti Al Ti Ti Al N N Ti Ti Al", "substrate_atoms": 60, "positions_from_the_learned_potential_A": [[2.3, 4.62, 7.4], [0.83, 1.39, 7.41], [0.06, 5.57, 7.76], [3.07, 2.34, 7.76], [3.97, 6.48, 7.88], [5.38, 3.25, 7.87], [2.3, 3.18, 9.93], [0.81, 6.41, 9.94], [6.2, 4.03, 10.28], [3.12, 0.8, 10.28], [3.92, 4.93, 10.67], [5.4, 1.7, 10.67], [2.32, 1.82, 12.46], [0.79, 5.05, 12.46], [0.0, 2.67, 12.9], [3.11, 5.9, 12.9], [3.9, 3.53, 13.33], [5.43, 0.29, 13.33], [2.32, 0.43, 15.19], [0.83, 3.53, 15.12], [0.02, 1.27, 15.71], [3.09, 4.46, 15.48], [3.91, 2.14, 16.18], [5.43, 5.27, 15.8], [2.28, 5.12, 17.79], [0.99, 1.92, 18.1], [0.13, 12.59, 18.37], [3.26, 2.87, 18.54], [4.11, 0.6, 19.21], [5.54, 3.74, 18.6], [2.3, 11.09, 7.4], [0.83, 7.85, 7.41], [0.06, 12.04, 7.76], [3.07, 8.81, 7.76], [3.97, 0.02, 7.88], [5.38, 9.71, 7.87], [2.3, 9.65, 9.93], [0.81, 12.88, 9.94], [6.2, 10.49, 10.28], [3.12, 7.26, 10.28], [3.92, 11.39, 10.67], [5.4, 8.16, 10.67], [2.32, 8.28, 12.46], [0.79, 11.51, 12.46], [0.0, 9.14, 12.9], [3.11, 12.37, 12.9], [3.9, 9.99, 13.33], [5.43, 6.76, 13.33], [2.3, 6.82, 15.05], [0.79, 10.15, 15.08], [0.03, 7.68, 15.46], [3.08, 11.02, 15.58], [3.91, 8.59, 15.75], [5.41, 11.86, 16.02], [2.5, 11.91, 18.0], [0.87, 8.52, 17.62], [6.15, 6.18, 18.05], [3.08, 9.46, 18.06], [3.84, 7.06, 17.99], [5.46, 10.26, 18.16], [2.62, 1.47, 32.92], [1.07, 3.69, 32.21], [1.06, 12.18, 32.21], [2.62, 11.05, 31.57], [2.62, 4.82, 31.57], [1.06, 5.87, 30.64], [1.06, 10.01, 30.63], [1.06, 1.48, 30.56], [5.72, 3.63, 29.78], [5.72, 12.25, 29.79], [5.73, 7.94, 29.7], [1.06, 11.15, 28.91], [1.06, 4.74, 28.91], [2.62, 5.81, 28.03], [2.61, 10.07, 28.03], [2.62, 1.48, 28.06], [1.06, 3.61, 27.19], [1.06, 12.27, 27.19], [1.06, 7.94, 27.2], [2.61, 11.18, 26.32], [2.61, 4.71, 26.32], [1.06, 5.81, 25.43], [1.06, 10.07, 25.44], [1.06, 1.48, 25.46], [5.72, 3.61, 24.6], [5.72, 12.28, 24.62], [5.72, 7.94, 24.64], [1.07, 11.22, 23.71], [1.07, 4.67, 23.7], [2.63, 5.78, 22.83], [2.61, 10.1, 22.82], [2.59, 1.48, 22.99], [1.08, 3.5, 21.99], [1.04, 12.36, 21.97], [1.03, 7.94, 22.23], [5.72, 11.28, 21.22], [5.75, 4.53, 21.1], [1.1, 5.6, 20.32], [1.03, 10.33, 20.17], [5.75, 7.92, 19.99], [5.72, 1.47, 32.92], [4.17, 3.69, 32.21], [4.17, 12.18, 32.21], [5.72, 11.05, 31.57], [5.72, 4.82, 31.57], [4.17, 5.87, 30.64], [4.17, 10.01, 30.63], [4.17, 1.48, 30.56], [2.61, 3.63, 29.78], [2.61, 12.25, 29.79], [2.62, 7.94, 29.7], [4.17, 11.15, 28.91], [4.17, 4.74, 28.91], [5.72, 5.81, 28.03], [5.72, 10.07, 28.03], [5.72, 1.48, 28.06], [4.17, 3.61, 27.19], [4.17, 12.27, 27.19], [4.17, 7.94, 27.2], [5.72, 11.18, 26.32], [5.72, 4.71, 26.32], [4.17, 5.81, 25.42], [4.17, 10.07, 25.44], [4.17, 1.48, 25.46], [2.62, 3.61, 24.6], [2.61, 12.28, 24.61], [2.62, 7.94, 24.62], [4.16, 11.23, 23.71], [4.18, 4.66, 23.68], [5.72, 5.76, 22.8], [5.72, 10.12, 22.88], [5.75, 1.48, 22.98], [4.17, 3.5, 21.93], [4.16, 12.41, 21.96], [4.22, 7.95, 22.23], [2.58, 11.33, 21.15], [2.62, 4.56, 21.14], [4.14, 5.56, 20.18], [4.17, 10.3, 20.4], [2.63, 7.98, 20.12]], "relaxed_positions_A": [[2.3, 4.62, 7.4], [0.83, 1.39, 7.41], [0.06, 5.57, 7.76], [3.07, 2.34, 7.76], [3.97, 6.48, 7.88], [5.38, 3.25, 7.87], [2.3, 3.18, 9.93], [0.81, 6.41, 9.94], [6.2, 4.03, 10.28], [3.12, 0.8, 10.28], [3.92, 4.93, 10.67], [5.4, 1.7, 10.67], [2.32, 1.82, 12.46], [0.79, 5.05, 12.46], [0.0, 2.67, 12.9], [3.11, 5.9, 12.9], [3.9, 3.53, 13.33], [5.43, 0.29, 13.33], [2.31, 0.41, 15.17], [0.82, 3.56, 15.1], [0.0, 1.27, 15.63], [3.09, 4.46, 15.47], [3.88, 2.14, 16.14], [5.43, 5.25, 15.83], [2.21, 5.14, 17.79], [0.88, 1.96, 18.0], [0.07, 12.59, 18.38], [3.16, 2.9, 18.44], [4.05, 0.64, 19.06], [5.44, 3.82, 18.48], [2.3, 11.09, 7.4], [0.83, 7.85, 7.41], [0.06, 12.04, 7.76], [3.07, 8.81, 7.76], [3.97, 0.02, 7.88], [5.38, 9.71, 7.87], [2.3, 9.65, 9.93], [0.81, 12.88, 9.94], [6.2, 10.49, 10.28], [3.12, 7.26, 10.28], [3.92, 11.39, 10.67], [5.4, 8.16, 10.67], [2.32, 8.28, 12.46], [0.79, 11.51, 12.46], [0.0, 9.14, 12.9], [3.11, 12.37, 12.9], [3.9, 9.99, 13.33], [5.43, 6.76, 13.33], [2.3, 6.83, 15.06], [0.76, 10.14, 15.08], [0.01, 7.66, 15.48], [3.07, 10.99, 15.59], [3.9, 8.58, 15.78], [5.4, 11.88, 16.04], [2.44, 11.9, 18.0], [0.86, 8.57, 17.59], [6.14, 6.25, 18.08], [3.08, 9.47, 18.09], [3.79, 7.04, 18.03], [5.45, 10.24, 18.24], [2.66, 1.51, 32.98], [1.11, 3.73, 32.27], [1.1, 12.23, 32.27], [2.66, 11.1, 31.63], [2.66, 4.87, 31.63], [1.1, 5.91, 30.69], [1.1, 10.05, 30.69], [1.1, 1.52, 30.62], [5.76, 3.67, 29.84], [5.76, 12.29, 29.84], [5.77, 7.98, 29.76], [1.1, 11.19, 28.97], [1.1, 4.78, 28.97], [2.66, 5.85, 28.09], [2.66, 10.11, 28.09], [2.66, 1.52, 28.11], [1.1, 3.65, 27.24], [1.1, 12.31, 27.24], [1.1, 7.98, 27.26], [2.65, 11.22, 26.38], [2.65, 4.75, 26.38], [1.1, 5.87, 25.48], [1.1, 10.1, 25.49], [1.1, 1.52, 25.5], [5.76, 3.65, 24.68], [5.76, 12.33, 24.69], [5.76, 7.98, 24.69], [1.1, 11.25, 23.78], [1.11, 4.72, 23.77], [2.67, 5.85, 22.89], [2.66, 10.12, 22.88], [2.65, 1.52, 23.04], [1.12, 3.56, 22.1], [1.09, 12.4, 22.09], [1.05, 7.99, 22.23], [5.77, 11.37, 21.29], [5.8, 4.55, 21.17], [1.12, 5.64, 20.36], [1.07, 10.4, 20.27], [5.79, 7.98, 19.97], [5.76, 1.51, 32.98], [4.21, 3.73, 32.27], [4.21, 12.23, 32.27], [5.76, 11.1, 31.63], [5.76, 4.87, 31.63], [4.21, 5.91, 30.69], [4.21, 10.05, 30.69], [4.21, 1.52, 30.62], [2.66, 3.67, 29.84], [2.65, 12.29, 29.84], [2.66, 7.98, 29.76], [4.21, 11.19, 28.97], [4.21, 4.78, 28.97], [5.76, 5.85, 28.09], [5.76, 10.11, 28.09], [5.76, 1.52, 28.11], [4.21, 3.65, 27.24], [4.21, 12.31, 27.24], [4.21, 7.98, 27.26], [5.76, 11.22, 26.38], [5.76, 4.75, 26.38], [4.21, 5.87, 25.48], [4.21, 10.1, 25.5], [4.2, 1.52, 25.5], [2.66, 3.65, 24.68], [2.65, 12.32, 24.68], [2.66, 7.98, 24.67], [4.2, 11.26, 23.77], [4.21, 4.71, 23.75], [5.77, 5.82, 22.87], [5.76, 10.15, 22.93], [5.77, 1.53, 23.04], [4.21, 3.56, 22.04], [4.2, 12.45, 22.06], [4.27, 7.99, 22.23], [2.62, 11.41, 21.21], [2.64, 4.58, 21.21], [4.17, 5.59, 20.26], [4.21, 10.34, 20.46], [2.65, 8.05, 20.14]], "largest_force_eV_per_A": 0.04}, "run_times": ["structure search with the learned potential PET-MAD and D3 (140 atoms): 217 s on 16 vCPUs (AMD EPYC).", "r²SCAN+rVV10 relaxation of a slab in our DFT code, 3 runs (60 to 140 atoms): 158 to 645 s each on 16 vCPUs (Intel Xeon).", "r²SCAN+rVV10 single point of a slab in our DFT code (140 atoms): 308 s on 60 vCPUs (Intel Xeon).", "r²SCAN+rVV10 single point of a slab in our DFT code, 2 runs (60 to 80 atoms): 135 to 351 s each on 16 vCPUs (Intel Xeon)."]}